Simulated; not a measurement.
{"formula": "CsK2OsBr8", "space_group": "P2/m", "property": "band gap", "method": {"name": "HSE06, without phonons or spin–orbit coupling", "program": "dft", "known_error": "In our tests HSE06 left no gap in two magnets that are measured to have one of about 1 eV or more."}, "notes": ["The calculation keeps the crystal's symmetry, so it could miss a gap that needs orbitals or charges to order, or atoms to pair.", "Spin–orbit coupling, which is left out, can open a gap in a partly filled 4d or 5d shell.", "The remaining notes are on the crystal's structure and ground state.", "Without a U, r²SCAN+rVV10 can turn an insulating oxide or halide with moments into a metal.", "The magnetic orders were compared without spin–orbit coupling, which is strong on Os, and can change which is lowest.", "r²SCAN+rVV10 can give a metal moments that are too large, or that the real one lacks, and can choose the wrong order."], "values": {"band_gap_eV": 0.0}, "structure": {"cell": {"a": 5.997, "b": 7.016, "c": 9.397, "beta": 107.36}, "sites": [["Cs", "1a", 0, 0, 0], ["K", "2n", 0.3367, 0.5, 0.6852], ["Os", "1c", 0, 0, 0.5], ["Br", "2m", 0.3513, 0, 0.727], ["Br", "2n", 0.2485, 0.5, 0.0051], ["Br", "4o", 0.1711, 0.2489, 0.3757]], "relaxed_in": "r²SCAN+rVV10", "starting_structure": "a calculated one from the Alexandria database"}, "ground_state": {"method": "r²SCAN+rVV10", "program": "dft", "energy_above_hull_meV_per_atom": 44, "band_gap_eV": 0.0, "band_gap_with_spin_orbit_eV": 0.0, "magnetic_order": "ferrimagnetic", "kind_of_order_is_decided_in_this_method": false}, "notes_on_the_results": {"notes": ["The bands touch, cross or nearly do, so any gap is under 0.05 eV.", "The band edges aren't followed once the gap has closed, so how far the bands overlap or have crossed is unknown.", "Neither spin has a gap at the Fermi level in HSE06.", "The remaining notes are on the crystal's structure and ground state.", "Spin–orbit coupling takes the ground state's density of states at the Fermi level from 0.13 to 0.05 per eV per atom."]}, "run_times": {"this_property": ["HSE06 single point with band energies, 2 runs (24 atoms, 18 k-points, bands at 7 k-points, spin-polarised): 1.8 to 1.9 min each on 32 vCPUs (Intel Xeon).", "PBEsol+U single point, 2 runs (24 atoms, 5 k-points, spin-polarised): 12 to 18 s each on 4 vCPUs (Intel Xeon).", "PBEsol+U search for the lowest filling of the orbitals (24 atoms, 5 k-points, spin-polarised, light settings): 77 s on 4 vCPUs (Intel Xeon).", "Together these used 2.1 vCPU-hours."]}}